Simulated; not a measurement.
{"formula": "Zr5Ti7O24", "space_group": "Pc", "property": "point defect", "of": {"defect": "Eu on Zr's site", "site": ["Zr", "2a", 0.7786, 0.251, 0.7159]}, "method": {"name": "HSE06 supercell at one k-point, with the atoms held where r²SCAN left them after a search in PBEsol, and corrected for its size", "program": "VASP 6.6.1, with our DFT code for the band gap and the permittivities, and pydefect 0.10.1 for the correction", "known_error": "Levels of a 4f shell weren't checked against measurement, but in r²SCAN Eu's lay 1.1 and 2.9 eV nearer the valence band, in two crystals, than an empirical model of spectra puts them."}, "notes": ["Each charge's spin was set by Hund's rule.", "The remaining notes are on the crystal's structure and ground state.", "In a wide-gap oxide of Ti, V, Nb, Ta, Mo or W, the gap in r²SCAN is typically 0 to 15% below the measured edge of absorption, by our tests."], "caution": "Some of these results are doubtful; see the notes after them.", "values": {"stable_charges": null, "transition_levels": null}, "structure": {"cell": {"a": 5.352, "b": 14.392, "c": 11.375, "beta": 118.16}, "sites": [["Zr", "2a", 0, 0.0793, 0], ["Zr", "2a", -0.0001, 0.2516, 0.466], ["Zr", "2a", 0.2874, 0.2568, 0.2207], ["Zr", "2a", 0.4994, 0.2549, 0.9707], ["Zr", "2a", 0.7786, 0.251, 0.7159], ["Ti", "2a", 0.2982, 0.4179, 0.6835], ["Ti", "2a", 0.3534, 0.0835, 0.7489], ["Ti", "2a", 0.4155, 0.4204, 0.4347], ["Ti", "2a", 0.4724, 0.0847, 0.4928], ["Ti", "2a", 0.8022, 0.4223, 0.1843], ["Ti", "2a", 0.8403, 0.0845, 0.2418], ["Ti", "2a", 0.9175, 0.419, 0.9337], ["O", "2a", 0.0141, 0.3302, 0.6259], ["O", "2a", 0.0565, 0.34, 0.328], ["O", "2a", 0.072, 0.0065, 0.1698], ["O", "2a", 0.0834, 0.3317, 0.8738], ["O", "2a", 0.0777, 0.0225, 0.4038], ["O", "2a", 0.1894, 0.4887, 0.5177], ["O", "2a", 0.1939, 0.1678, 0.8156], ["O", "2a", 0.198, 0.4902, 0.2686], ["O", "2a", 0.2263, 0.1692, 0.3536], ["O", "2a", 0.2847, 0.1814, 0.065], ["O", "2a", 0.3235, 0.1621, 0.6029], ["O", "2a", 0.4477, 0.3372, 0.5779], ["O", "2a", 0.5115, 0.3382, 0.1253], ["O", "2a", 0.5539, 0.3383, 0.8287], ["O", "2a", 0.5504, 0.0024, 0.6509], ["O", "2a", 0.5774, 0.0079, 0.909], ["O", "2a", 0.5922, 0.3347, 0.3775], ["O", "2a", 0.6928, 0.4904, 0.0182], ["O", "2a", 0.6956, 0.4869, 0.7674], ["O", "2a", 0.6945, 0.1738, 0.3105], ["O", "2a", 0.7139, 0.1636, 0.8478], ["O", "2a", 0.7669, 0.1699, 0.5606], ["O", "2a", 0.8276, 0.1657, 0.1039], ["O", "2a", 0.9457, 0.339, 0.0776]], "relaxed_in": "r²SCAN", "starting_structure": "a calculated one from the Materials Project"}, "ground_state": {"method": "r²SCAN", "program": "our DFT code", "energy_above_hull_meV_per_atom": 13, "magnetic_order": "none"}, "notes_on_the_results": {"notes": ["Charges from +3 to −3 were calculated, in a supercell of 144 atoms whose images lie 10.7 Å apart. There, at one mean-value k-point, away from Γ, VASP relaxed 26 defect structures with PBEsol, and then, with r²SCAN, the best at each charge that the defect held. A relaxation stops, often at its first step in the second functional, once it is predicted to gain under 4 meV more in the first or 8 meV in the second, and that gain is counted. One that runs out of steps may have up to 50 meV left. The size correction (after Kumagai and Oba) uses a static permittivity of 22 to 65 by axis. Of three sites it is on the one that is lowest at a charge of −1, by 0.22 and 1.01 eV in PBEsol. Its other charges were started only there, and on another site its levels may differ. Of the five sites that Zr has, only three were calculated.", "VASP then ran HSE06 on six of the defect's structures and on the perfect cell, with the atoms held. Those are the states that were stable in r²SCAN or might become so, with any other spin that lay lowest in PBEsol but that neither of the two could hold, and the hybrid hasn't tested any other charge. The valence-band top is the perfect cell's highest level, moved by r²SCAN's step from its k-point to the true top, and the gap of 4.8 eV is HSE06's by our DFT code.", "Its levels in HSE06 aren't settled, since not every run finished soundly.", "Counting from the valence-band top, the study from r²SCAN's energies, in the same gap, has (+3/+2) at 0.55 eV; (+2/+1) at 0.82 eV; (+1/0) at 0.83 eV; (0/−1) at 0.92 eV; (−1/−2) at 3.62 eV. Not all of that study's levels are settled.", "These further numbers aren't settled. By HSE06's own states, at +1, 0 and −1, (+1/−1) lies 0.47 eV above the valence-band top. The energy of so spread a hole depends on the cell. At its one k-point, the perfect crystal's highest filled level lies 0.04 eV below the valence-band top, and the hole gains up to 0.08 eV by exchange with itself."]}, "run_times": {"this_property": ["Our DFT code, r²SCAN single point (72 atoms, 20 k-points): 83 s on 4 vCPUs (Intel Xeon 6975P-C).", "Our DFT code, HSE06 single point with band energies (72 atoms, 8 k-points, bands at 3 k-points): 11 min on 32 vCPUs (Intel Xeon).", "Our DFT code, r²SCAN single point with band energies (72 atoms, 24 k-points, bands at 4 k-points): 99 s on 4 vCPUs (AMD EPYC 9R45).", "Our DFT code, r²SCAN DFPT Γ-point phonons, permittivity and Born charges with their ground state (72 atoms, 20 k-points, further k-points of its own for the field's response): 17 min on 16 vCPUs (AMD EPYC).", "pydefect, finite-size charge corrections, 30 runs: 2 to 6 s each on 4 vCPUs, summing to 1.8 min.", "Its runs, timed or not, include those on the perfect crystal, and the semilocal search for the defect's structures."]}}